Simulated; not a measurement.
{"formula": "Ti4PSe5", "space_group": "C2/m", "property": "electric field gradients and quadrupole couplings", "method": {"name": "r²SCAN", "program": "dft", "known_error": "In our tests on 74 crystals, 83 quadrupole couplings of various elements lay typically 10% from the measured ones, and within 25% four times in five, though small ones can be far off."}, "notes": ["The gradients are for atoms at rest. Vzz is the tensor's principal value of largest size. A coupling is the size of eQVzz/h, for the isotope's tabulated quadrupole moment Q (Stone, IAEA, INDC(NDS)-0833, 2021). A site's number counts its element's sites in the structure's order."], "caution": "Some of these results are doubtful; see the notes after them.", "values": {"sites": {"Ti1": {"Vzz_1e21_V_per_m2": -1.79, "asymmetry": 0.92, "Vzz_axis": "at 82° to its shortest bond (to P)", "isotope": "49Ti", "quadrupole_coupling_size_MHz": 10.7, "highest_NQR_line_MHz": 2.08}, "Ti2": {"Vzz_1e21_V_per_m2": -1.26, "asymmetry": 0.22, "Vzz_axis": "towards a neighbouring Se", "isotope": "49Ti", "quadrupole_coupling_size_MHz": 7.55, "highest_NQR_line_MHz": 1.61}, "P": {"Vzz_1e21_V_per_m2": -0.68, "asymmetry": 0.19}, "Se1": {"Vzz_1e21_V_per_m2": -14.6, "asymmetry": 0.13}, "Se2": {"Vzz_1e21_V_per_m2": 5.65, "asymmetry": 0.57}, "Se3": {"Vzz_1e21_V_per_m2": -2.96, "asymmetry": 0.28}}}, "structure": {"cell": {"a": 15.742, "b": 3.549, "c": 7.282, "beta": 101.92}, "sites": [["Ti", "4i", 0.1568, 0, 0.0761], ["Ti", "4i", 0.5006, 0, 0.2318], ["P", "2a", 0, 0, 0], ["Se", "2c", 0, 0, 0.5], ["Se", "4i", 0.3301, 0, 0.1739], ["Se", "4i", 0.3357, 0, 0.6725]], "relaxed_in": "r²SCAN", "starting_structure": "a calculated one from the Alexandria database"}, "ground_state": {"method": "r²SCAN", "program": "dft", "energy_above_hull_meV_per_atom": 50, "magnetic_order": "none"}, "notes_on_the_results": {"notes": ["At P, Se1, Se2 and Se3, a coarser mesh of k-points may change the gradient by up to a quarter, or by 0.04 × 10²¹ V/m² where it is small.", "Where the asymmetry is near 1, Vzz's sign and axis say little."]}, "run_times": {"this_property": ["r²SCAN single point with electric field gradients, 2 runs (10 atoms): 25 s (972 k-points) and 41 s (2,304 k-points) on 16 vCPUs (AMD EPYC)."]}}